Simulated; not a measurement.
{"formula": "Mg3RuAg2In3", "space_group": "P-62m", "property": "optical response and colour of a metal", "method": {"name": "r²SCAN", "program": "dft", "known_error": "In our tests on 21 metals, its reflectance near 633 nm missed the measured one by 4 percentage points in the median, but by 19 to 28 in copper, TiN and AuAl₂, and in an earlier test by 38 in VN."}, "notes": ["The spectrum is that of independent particles, without local fields or spin–orbit coupling. The free electrons' damping isn't calculated, but taken as 0.1 eV. The transitions between bands are smeared by 0.1 eV, and their lifetimes, which would smooth peaks and dips, are left out.", "A reflectance is a flat surface's at normal incidence, and the colour is that of its mirror reflection in daylight. They and ε are means over polarisations. The film is free-standing and has that mean ε, and the sunlight is AM1.5G. The sphere is far smaller than the wavelength, and a value for a range is a mean over photon energy. The dip is the lowest clear local minimum from 390 to 750 nm, and its place is only rough.", "r²SCAN puts the filled d bands of Ag too high, so any transitions from them begin too low, in a true metal by some tenths of an eV.", "The lowest plasmon is taken as the first energy at which ε₁ rises through zero with an ε₂ under 2, or under 5 if that zero is sharp. The strongest peak of energy loss can lie far higher. Over 8 eV ε₁ often grazes zero, so the plasmon can be many eV wide, and another zero could have counted. Its energy hasn't been tested against measurement."], "structure": {"cell": {"a": 7.825, "c": 3.305}, "sites": [["Mg", "3f", 0.3753, 0, 0], ["Ru", "1a", 0, 0, 0], ["Ag", "2d", "1/3", "2/3", 0.5], ["In", "3g", 0.7223, 0, 0.5]], "relaxed_in": "r²SCAN", "starting_structure": "a calculated one from the Alexandria database"}, "values": {"unscreened_plasma_energy_of_free_electrons_eV": 4.4, "least_unscreened_plasma_energy_over_polarisations_eV": 3.65, "polarisation_of_plasmon_and_onset": "across c", "lowest_plasmon_eV": 11.33, "interband_onset_eV": null, "reflectance_percent": {"450 nm": 63, "550 nm": 57, "633 nm": 56, "650 nm": 57}, "permittivity_at_633_nm": {"ε1": -2.4, "ε2": 20}, "dip_in_reflectance": {"wavelength_nm": 620, "reflectance_percent": 56}, "interband_ε2": {"0.5 eV": 99, "0.75 eV": 57, "1 eV": 36, "1.25 eV": 29, "1.5 eV": 26, "2 eV": 20, "3 eV": 15, "5 eV": 3.7}, "plasmonic_quality_−ε1/ε2_at_633_nm": 0.12, "colour_CIELAB": {"L*": 81, "a*": 0, "b*": -4, "C*": 4}, "sunlight_absorbed_by_an_opaque_piece_percent": 35, "daylight_through_a_10_nm_film_percent": 20, "width_of_hyperbolic_range_eV": 0.0, "absorption_of_a_small_sphere_in_water_um2_per_um3": {"400 to 700 nm": 13, "700 to 1350 nm": 4.5}, "mean_interband_ε2_from_800_to_2500_nm": 45}, "ground_state": {"method": "r²SCAN", "program": "dft", "energy_above_hull_meV_per_atom": 53, "magnetic_order": "none"}, "notes_on_the_results": {"notes": ["The free electrons' plasma energy is 4.40 eV (4.7 across c and 3.6 along c). The plasmon is given for light polarised across c, where the crystal conducts best. With the transitions between bands, the lowest plasmon lies at 11.33 eV, where that polarisation's ε₁ rises through zero and ε₂, with the free electrons' part, is 1.0.", "For light polarised across c, the ε₂ of the transitions between bands is already over 1 at 0.3 eV, the lowest energy that is looked at, so no onset is given. A clear window, in which it stays under 1 just above the plasmon, is looked for only where the plasmon lies under 5 eV.", "At 633 nm, depending on the polarisation, it reflects 54% across c and 59% along c, a contrast of 4 points by the unrounded values.", "The absorption of a small sphere of it in water has no strong, clear peak between 0.5 and 5 eV, but rises to 136 μm² per μm³ by 5 eV. The sphere's plasmon needs ε₁ near −3.5 and a small ε₂.", "From 0.98 eV to 1.65 eV, ε₁ is negative for one polarisation and positive for another, and that is the widest of several such stretches. But to count as hyperbolic it has to be larger in size than ε₂ in both, and no such range is 0.05 eV wide. Within that stretch it comes nearest at 1.24 eV, where ε is −25 + 29i across c and 13 + 31i along c."]}, "run_times": {"this_property": ["r²SCAN single point with independent-particle optics (9 atoms, 468 k-points, 119 bands, k·p interpolation between the k-points): 81 s on 4 vCPUs (AMD EPYC)."]}}